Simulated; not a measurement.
{"formula": "Sc4O4Se3", "space_group": "Amm2", "property": "large polarons", "method": {"name": "r²SCAN, by Fröhlich's model and Feynman's solution of it, from the band masses, the Born charges and the vibrations at Γ", "program": "dft", "known_error": "In our tests on six simple semiconductors and halides, the electrons' coupling lay within 20% of the value that follows from measurements in five (listed by Devreese, arXiv:cond-mat/0004497) and was half of it in CuCl (whose measured phonon we took from memory), and holes, edges of d or f bands and compounds of Pb, Bi or Po weren't tested."}, "notes": ["Spin–orbit coupling is left out. Where an edge is made of the levels of Se, other than s levels, it can change that carrier's mass severalfold, and the other values change with the mass.", "Masses are in electron masses, at the polar phonons' energy from each band edge, and α is the Fröhlich coupling. The model leaves out short-range forces, which can trap a carrier whatever its α.", "Here k is in the reciprocal vectors of the cell that is given."], "caution": "Some of these results are doubtful; see the notes after them.", "values": {"electron_frohlich_coupling": null, "electron_polaron_binding_meV": null, "electron_polaron_mass_m_e": null, "hole_frohlich_coupling": null, "hole_polaron_binding_meV": null, "hole_polaron_mass_m_e": null, "mean_longitudinal_polar_phonon_meV": null}, "structure": {"cell": {"a": 8.048, "b": 3.58, "c": 11.667}, "sites": [["Sc", "2a", 0, 0, 0.0093], ["Sc", "2b", 0.5, 0, 0], ["Sc", "4c", 0.2411, 0, 0.3462], ["O", "2a", 0, 0, 0.4236], ["O", "2b", 0.5, 0, 0.4063], ["O", "4c", 0.246, 0, 0.9388], ["Se", "2a", 0, 0, 0.6968], ["Se", "4c", 0.3492, 0, 0.6712]], "relaxed_in": "r²SCAN", "starting_structure": "a calculated one, made by putting other elements into a structure from the Materials Project or the Crystallography Open Database and relaxing it with the learned potential PET-OMat"}, "ground_state": {"method": "r²SCAN", "program": "dft", "energy_above_hull_meV_per_atom": 49, "magnetic_order": "none"}, "notes_on_the_results": {"notes": ["A vibration at Γ is imaginary, at 25i cm⁻¹, so the crystal would distort. That vibration's kinetic energy is 96% Se.", "ε∞ is 11.49. What follows is for the undistorted crystal, and leaves out any vibration that stays imaginary with the long wave's own field. By the others, 1/ε∞ − 1/ε₀, as a mean over directions, is 0.0702. The longitudinal polar modes that screen most lie between 14 and 73 meV. One mean stands for them only roughly. Of all this, only ε∞ counts as a value.", "Electrons, at the zone-boundary point k = (0.5, 0, 1): the conductivity mass is 0.19, and α uses ⟨√m⟩² = 0.43. Summed over the polar modes, α is 1.05, and with a mean phonon of 42 meV the length √(ħ/2mω) is 14.5 Å. The polaron is bound by 45.0 meV, and its mass is 0.26. With the band's anisotropy, the coupling is taken to add to the polaron's mass as α = 1.71 would in a round band. By direction and band, the masses run from about 0.066 to 4.0 or more, so one mass stands for them only roughly. None of these numbers for the electrons counts as a value, since the crystal would distort, and since in r²SCAN another valley at the zone-boundary point k = (0.5, 0, 0), or a flat stretch of the band, lies within 0.05 eV of their edge, and the model leaves that out.", "Holes, at the zone-boundary point k = (0.5, 0, 0): the conductivity mass is 0.50, and α uses ⟨√m⟩² = 0.58. Summed over the polar modes, α is 1.08, and with a mean phonon of 38 meV the length √(ħ/2mω) is 13.1 Å. The polaron is bound by 41.6 meV, and its mass is 0.64. With the band's anisotropy, the coupling is taken to add to the polaron's mass as α = 1.31 would in a round band. By direction and band, the masses run from about 0.26 to 1.5 or more, so one mass stands for them only roughly. Another valley at the zone-boundary point k = (0.5, 0.5, 0.5), 0.11 eV further from the gap, is left out. None of these numbers for the holes counts as a value, since the crystal would distort.", "With so narrow a calculated gap, ε∞ and a light band's mass can be far off, and the polarons' values with them.", "The remaining notes are on the crystal's structure and ground state.", "At its size, the gap in r²SCAN is typically 20 to 40% too narrow, by our tests, and can be under half the real one."]}, "run_times": {"this_property": ["r²SCAN DFPT Γ-point phonons, permittivity and Born charges with their ground state (11 atoms, 144 k-points, 864-point k-mesh for the density and further k-points of its own for the field's response): 1.7 min on 16 vCPUs (AMD EPYC).", "r²SCAN DFPT Γ-point phonons with their ground state (11 atoms, 576 k-points): 7 s on one H100 GPU.", "r²SCAN single point with band energies, 7 runs (11 atoms, 144 k-points): from 11 s (bands at 11 k-points) to 63 s (bands at 56 k-points) on 4 vCPUs, summing to 2.7 min.", "Together these used 38 vCPU-minutes and 7 s of an H100."]}}